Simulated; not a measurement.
{"formula": "RbKIn2I4", "space_group": "P2/m", "property": "orbital make-up of the electronic states", "method": {"name": "r²SCAN+rVV10, with Löwdin's projections of the states", "program": "our DFT code", "known_error": "In our tests on 61 crystals, our DFT code and VASP agreed within 0.05 eV on a centre and 1 point on a share nine times in ten, but another choice of orbitals often changes a share by 10 to 60% of itself, and typically moves a centre by 0.1 eV, or by 0.3 for an early metal's d and 0.7 for a metal's p."}, "notes": ["Our DFT code projects the states on free atoms' orbitals, made orthogonal by Löwdin's method, and our own script averages over energy, so counts and shares are approximate.", "A shell's centre is the mean energy of the middle 80% of its filled states, over all its element's atoms, and its marks are the means around their 10% and 90% points. Its count includes its share of the bonds, so a formally empty shell has one too.", "Energies are from the valence-band top, and states are counted down to −17 eV. A shell may have gaps between its marks, so its centre is a mean and needn't be a level. Weight in a distant band can pull a mark far out, and the centre too.", "The shares of the highest filled and the lowest empty state are means over any states that are degenerate with them. Those within 0.3 eV can differ, since a flatter band nearby can outweigh that state.", "The rest of the states lies in shells that aren't named, such as most elements' outer s, or in no orbital, as between the atoms. Most metals' empty p shells aren't projected on, so their neighbours' counts and shares take in part of that weight.", "These states are calculated without spin–orbit coupling, which would split I 5p, In 5p and Rb 4p.", "The remaining notes are on the crystal's structure and ground state.", "The gap of a halide in r²SCAN+rVV10 is typically 25 to 35% too narrow, by our tests."], "structure": {"cell": {"a": 8.653, "b": 4.973, "c": 8.625, "beta": 109.35}, "sites": [["Rb", "1a", 0, 0, 0], ["K", "1f", 0, 0.5, 0.5], ["In", "1e", 0.5, 0.5, 0], ["In", "1g", 0.5, 0, 0.5], ["I", "2m", 0.255, 0, 0.7464], ["I", "2n", 0.259, 0.5, 0.2584]], "relaxed_in": "r²SCAN+rVV10", "starting_structure": "a calculated one from the Alexandria database"}, "values": {"filled_shells": {"Rb 4p": {"electrons_per_atom": 6.0, "centre_eV": -10.46, "lower_mark_eV": -10.6, "upper_mark_eV": -10.4}, "K 3p": {"electrons_per_atom": 6.0, "centre_eV": -13.47, "lower_mark_eV": -13.5, "upper_mark_eV": -13.4}, "In 5s": {"electrons_per_atom": 2.0, "centre_eV": -2.57, "lower_mark_eV": -4.0, "upper_mark_eV": -0.1}, "In 5p": {"electrons_per_atom": 0.9, "centre_eV": null, "lower_mark_eV": null, "upper_mark_eV": -1.7}, "I 5p": {"electrons_per_atom": 5.5, "centre_eV": -1.79, "lower_mark_eV": -3.0, "upper_mark_eV": -0.8}}, "shares_within_0.3_eV_of_the_valence_band_top_percent": {"I 5p": 58, "In 5s": 39, "the rest": 3}, "shares_within_0.3_eV_of_the_conduction_band_bottom_percent": {"In 5p": 71, "I 5p": 3, "the rest": 25}, "shares_of_the_highest_filled_state_percent": {"I 5p": 59, "In 5s": 38, "the rest": 2}, "shares_of_the_lowest_empty_state_percent": {"In 5p": 66, "the rest": 33}}, "ground_state": {"method": "r²SCAN+rVV10", "program": "our DFT code", "energy_above_hull_meV_per_atom": 47, "magnetic_order": "none"}, "notes_on_the_results": {"notes": ["Part of In 5p lies far down, among the s bands, which pull its lower mark down to −11.9 eV, and can pull its centre too, which comes out at −3.33 eV, so neither is given as a value.", "The highest energy at which Rb 4p holds most of the states is −10.38 eV, and the next band begins 6.25 eV above that. The highest energy at which K 3p holds most of the states is −13.43 eV, and the next band begins 1.30 eV above that."]}, "run_times": {"this_property": ["Our DFT code, r²SCAN+rVV10 single point with density of states (8 atoms, 45 k-points, 539-point k-mesh for the density of states): 24 s on 16 vCPUs (Intel Xeon)."]}}